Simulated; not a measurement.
{"material": "amorphous SiO₂/largely crystalline HfO₂ with an oxide layer of 75% Na and 25% Ta", "family": "dipole layers between amorphous silica and largely crystalline hafnia", "design": {"dopant": "Na", "codopant": "Ta", "share": 25}, "added_cations_1e14_per_cm2": {"Na": 5.44, "Ta": 1.81}, "method": "Learned potentials made this structure. NEP89 quenched the two films, and PET-MAD relaxed them, and then, with every mass set to 25 u, melted the middle of the stack at 5000 K, held it at 3200 K for 4.5 ps, cooled it to 1400 K in 9 ps and then to 100 K, and relaxed it. r²SCAN at 500 eV (PAW, Γ point, dipole correction) then relaxed it for up to 12 steps, towards 0.12 eV/Å. Atoms tagged 0 stayed where the potentials put them, and those tagged 2 moved as one body. The undoped stacks' and crystalline oxides' values were calculated beforehand in the DFT code, with the same PAW files. A threshold shift is the vacuum step of a blank, which is the same stack with a layer of HfO₂, less this stack's.", "check_against_measurements": "This method missed its check: for six elements, differences between mean shifts were 0.32 V off, where 0.25 was allowed and predicting no change gives 0.44. That supports a large change's direction, and not its size. The other quantities are unchecked. No measured shift was compared for Na.", "limits": "There is no silicon channel, gate metal or fixed charge, and the layer was put at the interface by hand. The potentials have no explicit long-range electrostatics. PET-MAD's energies favour large dipoles more than r²SCAN's do, so it probably exaggerates differences between layers. The slab's free faces can set its gap. The melt's height is fixed by an assumed volume for each oxide, which the added thickness mostly repeats.", "note": "This is one small glass. Its step scatters from glass to glass by 0.6 to 1.2 V, depending on the layer, so only the mean of many is a prediction. A state's shares are as the DFT code divides it among the atoms, and another division would give other shares.", "zero_of_the_shifts": "The blank only adds HfO₂ to HfO₂, which should shift nothing, yet its vacuum step lies 0.26 ± 0.05 V from that of the stack with no layer, for an unknown cause. So the zero of these shifts is unsure by about that much, and those from the blank were mostly more negative than the measured ones.", "threshold_shift_of_all_cells_V": {"mean": -1.334, "standard_error": 0.088, "cells": 127, "mean_from_the_stack_with_no_layer": -1.066}, "r2SCAN": {"vacuum_step_hafnia_less_silica_eV": 1.903, "slab_gap_eV": 2.11, "highest_filled_state_shares": {"O": 0.95, "Si": 0.0, "Hf": 0.05, "Na": 0.0, "Ta": 0.0}, "lowest_empty_state_shares": {"O": 0.59, "Si": 0.4, "Hf": 0.0, "Na": 0.01, "Ta": 0.0}, "threshold_shift_V": -3.169, "largest_force_left_eV_per_angstrom": 0.115, "dopants": {"Na": {"effective_coordination_number": 4.61, "oxygen_bond_angstrom": 2.416, "share_of_its_oxygens_on_Si": 0.32, "share_of_its_oxygens_on_Hf": 0.76}, "Ta": {"effective_coordination_number": 5.21, "oxygen_bond_angstrom": 1.951, "share_of_its_oxygens_on_Si": 0.0, "share_of_its_oxygens_on_Hf": 1.0}}, "Si_O_Si_bridges": 46, "oxygens_on_one_Si": 4, "O_O_bonds": 0}, "structure_from_the_learned_potentials": {"cell_angstrom": [10.5, 10.5, 29.0], "elements": "O O Si O O O O O O Si Si O Si Si Si O O O Si O O O Si O O O Si Si O O Si O O O Si O Si O O Si O O O O O Si O Si O Si Si O O Si Si Si O O O O O Si O O O O Si Si O O O O Hf O O Hf Hf O O Hf O O O Hf O O O O O O O O O Hf O O O Hf Hf O O Hf O Hf O O Hf O Hf O Hf O O O Hf O Hf Hf O O O O O Hf Hf O Hf Hf Hf Hf O O O O O O Hf O O O O Hf O O O Na O Na Ta Na Ta O Na Na O O O O Na O", "tags": "0111101110000010111110111110000101101110001000100110001101101110110101012112212111112221121122221122211112222121211112222211211211111122112222221111111111111111", "positions_angstrom": [[4.499, 5.243, 8.309], [1.775, 2.322, 10.076], [5.71, 4.46, 12.239], [7.048, 4.667, 13.063], [2.516, 7.662, 11.002], [5.368, 9.921, 8.139], [9.785, 4.678, 13.529], [8.97, 0.448, 10.067], [0.22, 6.555, 10.529], [0.792, 3.009, 8.96], [7.914, 2.068, 6.685], [8.447, 5.785, 8.819], [2.76, 0.124, 5.945], [0.438, 2.083, 6.175], [9.108, 6.585, 10.13], [2.792, 8.955, 5.532], [0.891, 8.188, 12.808], [8.924, 8.2, 9.85], [1.244, 7.018, 11.711], [8.454, 6.029, 11.484], [9.58, 9.679, 12.086], [0.823, 3.657, 5.79], [3.914, 8.39, 10.849], [5.868, 1.181, 10.12], [7.135, 9.272, 11.264], [7.829, 2.325, 11.437], [1.444, 1.921, 11.684], [3.788, 9.513, 8.333], [1.086, 4.467, 8.241], [6.609, 2.054, 5.68], [2.963, 7.455, 6.362], [4.79, 7.258, 10.074], [4.731, 3.863, 6.055], [5.344, 2.888, 11.974], [4.589, 5.669, 9.878], [4.02, 1.155, 5.527], [2.877, 4.632, 12.155], [0.105, 2.263, 15.824], [4.676, 8.908, 12.158], [8.201, 5.135, 7.362], [9.337, 1.757, 5.932], [6.716, 5.608, 6.793], [10.339, 2.046, 11.903], [8.079, 3.522, 7.39], [2.84, 0.066, 7.564], [6.01, 0.874, 8.555], [5.834, 5.015, 10.689], [5.057, 2.26, 6.213], [9.622, 5.495, 6.592], [9.222, 1.933, 10.723], [6.346, 1.706, 11.59], [3.342, 8.028, 7.84], [1.396, 0.926, 5.485], [5.08, 5.308, 6.78], [0.525, 9.814, 12.81], [8.487, 5.517, 13.068], [7.493, 1.018, 7.876], [1.63, 0.324, 12.036], [6.868, 2.808, 17.661], [1.676, 6.366, 6.379], [3.277, 4.889, 10.544], [6.164, 9.455, 12.558], [9.794, 3.004, 9.639], [4.261, 6.503, 5.982], [3.591, 9.672, 9.917], [8.408, 6.786, 14.04], [0.707, 5.04, 6.729], [8.665, 9.496, 10.782], [0.707, 1.94, 7.757], [1.75, 5.714, 12.535], [5.08, 1.998, 7.826], [6.169, 0.593, 12.73], [8.95, 4.711, 21.976], [5.622, 8.552, 16.503], [5.984, 5.832, 15.419], [3.699, 2.124, 23.082], [7.199, 2.125, 23.084], [5.228, 3.091, 15.414], [5.448, 6.074, 23.457], [1.828, 8.875, 18.166], [9.1, 10.106, 19.903], [5.653, 10.142, 19.903], [7.431, 8.036, 18.888], [7.043, 7.525, 15.389], [0.195, 8.848, 21.7], [8.951, 3.269, 23.506], [3.698, 8.847, 21.697], [5.056, 2.108, 19.36], [0.14, 0.007, 17.7], [3.703, 6.125, 21.498], [1.998, 4.329, 15.219], [1.927, 9.201, 16.217], [7.193, 8.846, 21.699], [8.943, 9.96, 21.983], [7.197, 6.127, 21.498], [8.944, 0.825, 23.456], [1.911, 4.932, 19.841], [0.34, 5.949, 19.05], [5.446, 9.964, 21.986], [7.203, 3.597, 21.69], [1.948, 3.267, 23.5], [0.064, 1.148, 19.489], [10.468, 7.886, 18.568], [8.905, 9.21, 18.098], [8.988, 5.319, 19.738], [0.199, 6.128, 21.497], [5.451, 4.713, 21.975], [5.447, 0.828, 23.463], [0.195, 7.37, 23.086], [8.883, 2.157, 19.395], [3.697, 7.371, 23.086], [7.274, 5.477, 17.551], [8.943, 8.515, 23.511], [5.525, 4.878, 19.883], [0.015, 4.173, 15.427], [1.83, 10.089, 19.822], [6.928, 1.423, 19.259], [0.197, 2.124, 23.08], [1.946, 6.072, 23.453], [3.701, 3.596, 21.688], [1.947, 0.825, 23.453], [0.195, 0.876, 21.497], [7.132, 10.414, 17.864], [7.066, 6.116, 19.379], [7.193, 7.371, 23.087], [2.385, 6.976, 18.359], [3.722, 5.574, 19.161], [1.946, 9.959, 21.981], [3.354, 3.109, 16.057], [1.391, 0.657, 15.866], [2.822, 1.461, 14.825], [1.734, 2.204, 19.601], [3.809, 9.712, 18.198], [8.298, 3.771, 15.555], [3.704, 0.876, 21.499], [1.946, 8.514, 23.509], [3.376, 1.145, 19.3], [2.792, 1.588, 17.306], [7.194, 0.877, 21.5], [0.199, 3.597, 21.686], [5.444, 8.518, 23.515], [1.95, 4.711, 21.975], [8.947, 6.074, 23.455], [5.449, 3.271, 23.501], [5.08, 7.212, 18.973], [8.659, 1.452, 14.95], [0.267, 10.314, 14.292], [3.992, 2.755, 9.735], [6.633, 4.111, 16.296], [3.806, 6.459, 16.022], [5.608, 8.952, 18.382], [0.035, 5.113, 17.236], [10.437, 7.995, 15.088], [4.623, 10.486, 15.533], [4.292, 4.97, 12.899], [3.881, 4.574, 17.458], [2.342, 3.097, 12.364], [8.599, 8.39, 16.288], [8.893, 3.774, 18.034], [6.536, 8.859, 13.955]]}, "structure_after_r2SCAN": {"cell_angstrom": [10.5, 10.5, 29.0], "elements": "O O Si O O O O O O Si Si O Si Si Si O O O Si O O O Si O O O Si Si O O Si O O O Si O Si O O Si O O O O O Si O Si O Si Si O O Si Si Si O O O O O Si O O O O Si Si O O O O Hf O O Hf Hf O O Hf O O O Hf O O O O O O O O O Hf O O O Hf Hf O O Hf O Hf O O Hf O Hf O Hf O O O Hf O Hf Hf O O O O O Hf Hf O Hf Hf Hf Hf O O O O O O Hf O O O O Hf O O O Na O Na Ta Na Ta O Na Na O O O O Na O", "tags": "0111101110000010111110111110000101101110001000100110001101101110110101012112212111112221121122221122211112222121211112222211211211111122112222221111111111111111", "positions_angstrom": [[4.499, 5.243, 8.309], [1.74, 2.295, 10.083], [5.604, 4.465, 12.228], [6.931, 4.678, 13.039], [2.447, 7.689, 11.027], [5.368, 9.921, 8.139], [9.613, 4.725, 13.581], [8.866, 0.472, 10.084], [0.14, 6.661, 10.536], [0.792, 3.009, 8.96], [7.914, 2.068, 6.685], [8.447, 5.785, 8.819], [2.76, 0.124, 5.945], [0.438, 2.083, 6.175], [9.032, 6.628, 10.141], [2.792, 8.955, 5.532], [0.882, 8.169, 12.891], [8.78, 8.215, 9.777], [1.172, 7.042, 11.743], [8.375, 6.056, 11.48], [9.626, 9.572, 11.961], [0.823, 3.657, 5.79], [3.846, 8.406, 10.866], [5.847, 1.174, 10.111], [7.096, 9.259, 11.32], [7.771, 2.422, 11.36], [1.391, 1.896, 11.715], [3.788, 9.513, 8.333], [1.086, 4.467, 8.241], [6.609, 2.054, 5.68], [2.963, 7.455, 6.362], [4.704, 7.262, 10.077], [4.731, 3.863, 6.055], [5.26, 2.893, 11.922], [4.516, 5.672, 9.881], [4.02, 1.155, 5.527], [2.782, 4.631, 12.12], [-0.322, 2.209, 16.002], [4.618, 8.963, 12.144], [8.201, 5.135, 7.362], [9.337, 1.757, 5.932], [6.716, 5.608, 6.793], [10.288, 2.046, 11.889], [8.079, 3.522, 7.39], [2.84, 0.066, 7.564], [6.01, 0.874, 8.555], [5.755, 5.017, 10.677], [5.057, 2.26, 6.213], [9.622, 5.495, 6.592], [9.174, 1.961, 10.714], [6.322, 1.749, 11.578], [3.342, 8.028, 7.84], [1.396, 0.926, 5.485], [5.08, 5.308, 6.78], [0.466, 9.783, 12.831], [8.341, 5.557, 13.08], [7.493, 1.018, 7.876], [1.575, 0.303, 12.063], [6.557, 2.611, 17.539], [1.676, 6.366, 6.379], [3.189, 4.89, 10.502], [6.099, 9.506, 12.588], [9.781, 2.998, 9.606], [4.261, 6.503, 5.982], [3.545, 9.674, 9.901], [8.174, 6.841, 14.011], [0.707, 5.04, 6.729], [8.595, 9.492, 10.761], [0.707, 1.94, 7.757], [1.635, 5.682, 12.484], [5.08, 1.998, 7.826], [6.15, 0.639, 12.703], [8.581, 4.636, 22.011], [5.288, 8.452, 16.504], [5.756, 5.82, 15.404], [3.33, 2.05, 23.116], [6.83, 2.051, 23.118], [4.851, 3.141, 15.346], [5.079, 5.999, 23.492], [1.511, 8.796, 18.195], [8.704, 10.057, 19.934], [5.321, 10.048, 19.912], [7.1, 7.939, 18.915], [6.788, 7.519, 15.39], [-0.174, 8.773, 21.735], [8.582, 3.194, 23.54], [3.329, 8.772, 21.732], [4.75, 2.01, 19.368], [-0.241, -0.067, 17.734], [3.334, 6.051, 21.533], [1.632, 4.252, 15.284], [1.611, 9.189, 16.257], [6.824, 8.771, 21.734], [8.574, 9.885, 22.018], [6.828, 6.052, 21.533], [8.575, 0.751, 23.491], [1.545, 4.867, 19.869], [-0.035, 5.877, 19.13], [5.077, 9.889, 22.021], [6.834, 3.522, 21.725], [1.579, 3.192, 23.534], [-0.279, 1.085, 19.53], [10.158, 7.816, 18.657], [8.608, 9.095, 18.177], [8.619, 5.248, 19.781], [-0.17, 6.053, 21.532], [5.082, 4.639, 22.01], [5.078, 0.754, 23.497], [-0.174, 7.296, 23.121], [8.534, 2.093, 19.392], [3.328, 7.297, 23.121], [6.842, 5.319, 17.646], [8.574, 8.44, 23.546], [5.147, 4.804, 19.925], [-0.34, 4.11, 15.517], [1.487, 10.014, 19.84], [6.602, 1.298, 19.303], [-0.172, 2.049, 23.115], [1.578, 5.997, 23.488], [3.332, 3.521, 21.723], [1.578, 0.75, 23.488], [-0.174, 0.802, 21.532], [6.83, 10.319, 17.859], [6.683, 6.037, 19.446], [6.824, 7.296, 23.122], [2.08, 6.914, 18.36], [3.356, 5.5, 19.203], [1.578, 9.884, 22.016], [3.019, 3.06, 16.081], [0.994, 0.655, 15.921], [2.364, 1.48, 14.816], [1.403, 2.114, 19.559], [3.497, 9.61, 18.217], [7.965, 3.791, 15.554], [3.336, 0.802, 21.534], [1.578, 8.44, 23.544], [3.055, 1.044, 19.33], [2.528, 1.46, 17.296], [6.825, 0.802, 21.535], [-0.17, 3.522, 21.721], [5.075, 8.443, 23.55], [1.582, 4.636, 22.01], [8.578, 5.999, 23.49], [5.08, 3.196, 23.536], [4.745, 7.131, 18.988], [7.954, 1.337, 16.133], [0.071, 10.268, 14.272], [3.972, 2.701, 9.837], [6.287, 4.057, 16.292], [3.625, 6.468, 16.175], [5.313, 8.855, 18.394], [-0.341, 5.069, 17.3], [10.17, 8.0, 15.102], [3.881, 10.206, 15.844], [4.188, 4.994, 12.853], [3.557, 4.499, 17.496], [2.299, 3.089, 12.345], [8.331, 8.284, 16.354], [8.5, 3.754, 18.094], [6.399, 8.924, 14.0]]}, "run_times": ["melt and quench of 2 cells with the learned potential PET-MAD, 64 runs (160 atoms): 1,994 to 6,026 s each on 4 vCPUs (AMD EPYC, Intel Xeon).", "r²SCAN relaxation, 127 runs (160 atoms): 106 to 1,113 s each on 16 vCPUs (AMD EPYC, Intel Xeon).", "HSE06 single point, 4 runs (160 atoms): 590 to 739 s each on 16 vCPUs (AMD EPYC, Intel Xeon)."]}